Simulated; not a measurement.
{"formula": "MgCd4Se5", "space_group": "I-4", "property": "point defect", "of": {"defect": "Mg on Cd's site"}, "method": {"name": "r²SCAN+rVV10 supercell at one k-point, searched from several starting structures in PBEsol, corrected for its size, and set against HSE06's band edges", "program": "VASP 6.6.1, with our DFT code for the band edges and the permittivity, and pydefect 0.10.1 for the correction"}, "notes": ["Charges from +2 to −2 were calculated, in a supercell of 50 atoms whose images lie 9.6 Å apart. There, at one mean-value k-point, away from Γ, VASP relaxed 14 defect structures with PBEsol, and then, with r²SCAN+rVV10, the best at each charge that the defect held. A relaxation stops, often at its first step in the second functional, once it is predicted to gain under 4 meV more in the first or 8 meV in the second, and that gain is counted. One that runs out of steps may have up to 50 meV left. The size correction (after Kumagai and Oba) uses a static permittivity of 9.0.", "An electron that might trap itself beside it wasn't sought. Only the nearest neighbours are listed, so longer bonds may be left out.", "The remaining notes are on the crystal's structure and ground state.", "The gap in r²SCAN+rVV10 is typically 20 to 30% too narrow, by our tests."], "values": {"host_band_gap_eV": 1.94, "stable_charges": [0], "transition_levels": [], "formation_energy_with_fermi_level_at_valence_band_top_eV": {"+2": 0.83, "0": 0.02}, "formation_energy_with_fermi_level_in_mid_gap_eV": 0.02, "growth_for_these_energies": {"favours_the_defect": "most", "chemical_potentials_from_elements_at_0_K_eV": {"Mg": -1.49, "Cd": 0.0}, "in_equilibrium_with": ["the phases into which the crystal would decompose, in its place", "solid CdSe from the Materials Project", "solid MgSe from the Materials Project"]}}, "structure": {"cell": {"a": 9.589, "c": 6.065}, "sites": [["Mg", "2a", 0, 0, 0], ["Cd", "8g", 0.1003, 0.2984, 0.5008], ["Se", "2c", 0, 0.5, 0.25], ["Se", "8g", 0.0973, 0.8044, 0.757]], "relaxed_in": "r²SCAN+rVV10", "starting_structure": "a calculated one, made by putting other elements into a structure from the Materials Project or the Crystallography Open Database and relaxing it with the learned potential PET-OMat"}, "ground_state": {"method": "r²SCAN+rVV10", "program": "our DFT code", "energy_above_hull_meV_per_atom": 6, "magnetic_order": "none"}, "notes_on_the_results": {"notes": ["Aligned by the mean electrostatic potential, HSE06's valence-band top lies 0.28 eV below r²SCAN+rVV10's, and its conduction-band bottom 0.21 eV above r²SCAN+rVV10's, whose gap is 1.44 eV with the supercell's settings. Unless it is said below, a deep level stays put while those edges move, so its depth changes by that edge's shift.", "The defect is neutral at every Fermi level, with no level in the gap. No positive state was found to be stable in the gap (though the crossing (+2/0) lies only 0.40 eV inside the valence band).", "At a charge of 0, it has 4 Se at 2.58 Å, where Cd had 4 Se at 2.64 Å.", "These energies put the crystal 6 meV per atom above its competing phases of other formulas, which is within the functional's error, so it is taken as level with them, which narrows the chemical potentials' range or fixes them."], "on_the_method": {"known_error": "This sort of defect wasn't checked systematically, but donors' levels deeper than 0.1 eV were 0.4 eV from measured ones on average, and anion vacancies' 0.6 eV; formation energies were 0.5 eV off for Schottky and Frenkel pairs, nearly all in halides, and a like calculation of neutral oxygen vacancies was 0.8 eV off."}}, "run_times": {"this_property": ["Our DFT code, r²SCAN single point, 2 runs (10 atoms): 7 s (32 k-points) and 14 s (160 k-points) on 4 vCPUs (AMD EPYC).", "Our DFT code, r²SCAN single point with band energies, 2 runs (10 atoms, 32 k-points): 7 s (bands at 3 k-points) and 23 s (bands at 45 k-points) on 4 vCPUs (AMD EPYC).", "Our DFT code, HSE06 single point (10 atoms, 45 k-points): 44 s on 16 vCPUs (Intel Xeon).", "Our DFT code, r²SCAN single point with band energies (10 atoms, 81 k-points, bands at 4 k-points): 11 s on 4 vCPUs (AMD EPYC).", "Our DFT code, r²SCAN DFPT Γ-point phonons, permittivity and Born charges with their ground state (10 atoms, 48 k-points, 192-point k-mesh for the density and further k-points of its own for the field's response): 6.6 min on 4 vCPUs (Intel Xeon Platinum 8488C).", "pydefect, finite-size charge corrections, 13 runs: 2 to 3 s each on 4 vCPUs, summing to 28 s.", "Its runs, timed or not, include those on the perfect crystal, and any on an element, but not those behind its hull of competing phases."]}}